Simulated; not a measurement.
{"formula": "CsTbCdSe3", "space_group": "Cmcm", "property": "effective masses", "method": {"name": "r²SCAN+rVV10 without spin–orbit coupling or phonons, as the bare bands' conductivity masses, averaged over each edge's carriers at 300 K", "program": "Our DFT code and BoltzTraP2 26.3.1", "known_error": "We have no test with 4f electrons in the core, and in our tests against HSE06 with spin–orbit coupling, r²SCAN's mean masses were 8% off for the electrons of 12 semiconductors and 13% off for the holes of nine, which were mostly too light."}, "notes": ["A carrier's mass is the harmonic mean over directions.", "The distance to the next band is the least at one k-point, among the states within 0.1 eV of the edge.", "Real 4f levels, which are left out, can lie within the gap, and then take the place of a band edge.", "Coordinates of k are in the reciprocal axes of the conventional cell.", "The remaining notes are on the crystal's structure and ground state.", "Tb is calculated as trivalent, with its 4f electrons held in the core, so their moment and levels are left out. Its PAW file is pslibrary's, regenerated with an added f projector that was set by agreement with VASP.", "The gap in r²SCAN+rVV10 is usually too narrow, but the 4f levels that are left out, above all Pr's and Tb's, can really lie inside a wide gap, and make the real one narrower still."], "caution": "Some of these results are doubtful; see the notes after them.", "structure": {"cell": {"a": 4.254, "b": 15.818, "c": 11.094}, "sites": [["Cs", "4c", 0, 0.257, 0.25], ["Tb", "4a", 0, 0, 0], ["Cd", "4c", 0, 0.5427, 0.25], ["Se", "4c", 0, 0.9405, 0.25], ["Se", "8f", 0, 0.3787, 0.5449]], "relaxed_in": "r²SCAN+rVV10", "starting_structure": "a measured one from the Crystallography Open Database"}, "values": {"electron_mass_mₑ": 0.57, "electron_masses_by_direction_mₑ": {"along a": 0.28, "along c": 1.1, "along b": 1.2}, "electron_density_of_states_mass_mₑ": 0.86, "effective_density_of_conduction_states_at_300_K_per_cm3": 2e+19, "conduction_bottom_at": "zone-boundary point k = (0, 1, 0)", "distance_to_the_next_conduction_band_eV": 0.13, "hole_mass_mₑ": 0.78, "hole_masses_by_direction_mₑ": {"along a": 0.34, "along c": 1.7, "along b": 3.4}, "hole_density_of_states_mass_mₑ": 1.2, "effective_density_of_valence_states_at_300_K_per_cm3": 3.2e+19, "valence_top_at": "Γ", "distance_to_the_next_valence_band_eV": 0.01}, "ground_state": {"method": "r²SCAN+rVV10", "program": "our DFT code", "energy_above_hull_meV_per_atom": 0, "magnetic_order_without_4f_moments": "none"}, "notes_on_the_results": {"notes": ["HSE06 puts the conduction bottom at Γ, so the electrons' masses may differ from these."]}, "run_times": {"this_property": ["Our DFT code, r²SCAN+rVV10 single point with band energies, 6 runs (12 atoms, 24 k-points): from 7 s (bands at 34 k-points) to 23 s (bands at 320 k-points) on 16 vCPUs (AMD EPYC), summing to 1.7 min.", "BoltzTraP2, band interpolation and Boltzmann transport (12 atoms, 7 bands, 689 irreducible k-points): 17 s on 4 vCPUs (AMD EPYC).", "Together these used 29 vCPU-minutes."]}}